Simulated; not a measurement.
{"formula": "Sr5Ge2N6", "space_group": "C2/c", "property": "orbital make-up of the electronic states", "method": {"name": "r²SCAN, with Löwdin's projections of the states", "program": "our DFT code", "known_error": "In our tests on 61 crystals, our DFT code and VASP agreed within 0.05 eV on a centre and 1 point on a share nine times in ten, but another choice of orbitals often changes a share by 10 to 60% of itself, and typically moves a centre by 0.1 eV, or by 0.3 for an early metal's d and 0.7 for a metal's p."}, "notes": ["Our DFT code projects the states on free atoms' orbitals, made orthogonal by Löwdin's method, and our own script averages over energy, so counts and shares are approximate.", "A shell's centre is the mean energy of the middle 80% of its filled states, over all its element's atoms, and its marks are the means around their 10% and 90% points. Its count includes its share of the bonds, so a formally empty shell has one too.", "What a shell has below the lowest energy that is counted, as in the 2s bands of N, O and F, is left out, so its count can be short.", "Energies are from the valence-band top, and states are counted down to −12 eV, or −17 for Ge 4s. A shell may have gaps between its marks, so its centre is a mean and needn't be a level. Weight in a distant band can pull a mark far out, and the centre too.", "The shares of the highest filled and the lowest empty state are means over any states that are degenerate with them. Those within 0.3 eV can differ, since a flatter band nearby can outweigh that state.", "The empty d shell of Sr is projected on for the shares, and not for the counts.", "The d shell of Sr is wide enough to take in part of the neighbours' states, so its weight in the filled states can be too high.", "The remaining notes are on the crystal's structure and ground state.", "The gap in r²SCAN is typically 20 to 30% too narrow, by our tests."], "caution": "Some of these results are doubtful; see the notes after them.", "structure": {"cell": {"a": 10.381, "b": 6.556, "c": 13.561, "beta": 100.17}, "sites": [["Sr", "4e", 0, 0.1215, 0.25], ["Sr", "8f", 0.0581, 0.2344, 0.9968], ["Sr", "8f", 0.1553, 0.4122, 0.7155], ["Ge", "8f", 0.223, 0.3746, 0.4239], ["N", "8f", 0.0564, 0.4613, 0.373], ["N", "8f", 0.1484, 0.0435, 0.6483], ["N", "8f", 0.2169, 0.0744, 0.4364]], "relaxed_in": "r²SCAN", "starting_structure": "a calculated one from the Materials Project"}, "values": {"filled_shells": {"Ge 4s": {"electrons_per_atom": 0.9, "centre_eV": -9.35, "lower_mark_eV": -15.4, "upper_mark_eV": -5.4}, "Ge 4p": {"electrons_per_atom": 1.2, "centre_eV": -3.26, "lower_mark_eV": -4.1, "upper_mark_eV": -2.1}, "N 2p": {"electrons_per_atom": 4.6, "centre_eV": -1.58, "lower_mark_eV": -4.3, "upper_mark_eV": -0.4}}, "shares_within_0.3_eV_of_the_valence_band_top_percent": {"N 2p": 88, "Sr 4d": 9, "the rest": 3}, "shares_within_0.3_eV_of_the_conduction_band_bottom_percent": {"Sr 4d": 23, "N 2p": 7, "Ge 4s": 3, "the rest": 67}, "shares_of_the_highest_filled_state_percent": {"N 2p": 92, "Sr 4d": 5, "the rest": 3}, "shares_of_the_lowest_empty_state_percent": {"Sr 4d": 21, "Ge 4s": 3, "N 2p": 3, "the rest": 73}}, "ground_state": {"method": "r²SCAN", "program": "our DFT code", "energy_above_hull_meV_per_atom": 0, "magnetic_order": "none"}, "notes_on_the_results": {"notes": ["The rest of the states lies in shells that aren't named, such as most elements' outer s, or in no orbital, as between the atoms. At the conduction-band bottom it is so large that the named shells are a poor description. Most metals' empty p shells aren't projected on, so their neighbours' counts and shares take in part of that weight."]}, "run_times": {"this_property": ["Our DFT code, r²SCAN single point with density of states, 2 runs (26 atoms, 75 k-points, 500-point k-mesh for the density of states): 66 to 78 s each on 16 vCPUs (AMD EPYC).", "Of these, the runs added for the analysis of the shells (methods run: r²SCAN) used 21 vCPU-minutes.", "Of these, the runs added for the analysis of the band edges (methods run: r²SCAN) used 18 vCPU-minutes.", "A calculation may also rest on runs that weren't added for it."]}}